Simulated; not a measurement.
{"formula": "ZrMnP", "space_group": "P2_1/m", "property": "magnetic ground state among collinear orders", "method": {"name": "r²SCAN", "program": "dft", "known_error": "On metals of V to Ni other than oxides and halides in our tests, it told rightly whether a magnet has a net moment or is an antiferromagnet in 82 of 96, made strong magnets' net moments 14% too large on average, and gave moments to 13 of 22 that have no magnetic order. Its competing phases and elements may have used any of our builds. Put on one zero, their energies agreed within 0.13 meV per atom in nine of ten, but about one magnetic run in fifty ended in another state."}, "notes": ["The moments are spins alone, and a site's is that within a sphere whose radius is about 0.4 of its atom's shortest bond.", "A label such as Zr1 counts that element's sites, in the structure's order.", "Moments that are too large can reverse the polarisation's sign, as they do in iron.", "In our tests r²SCAN made most magnetic metals' net moments too large, a few by over half. A weak moment can be several times too large, and even a large one may not be real."], "caution": "Some of these results are doubtful; see the notes after them.", "values": {"magnetic_order": "ferrimagnetic", "kind_of_order_is_decided_in_this_method": true, "net_moment_μB_per_formula_unit": 0.76, "magnetisation_T": 0.2, "site_moments_μB": {"Zr1": -0.04, "Zr3": -0.24, "Mn1": 2.56, "Mn2": -2.77, "Mn3": 2.96, "P1": -0.03}, "spin_polarisation_at_fermi_level_percent": -22, "list_of_orders": [{"order": "the ground state's order (spins opposed in none of the Mn1–Mn1 pairs at 2.65 Å, none of the Mn1–Mn3 pairs at 2.72 Å and all of the Mn1–Mn2 pairs at 4.32 Å)", "energy_meV_per_magnetic_atom": -19.3}, {"order": "spins opposed in none of the Mn1–Mn1 pairs at 2.65 Å, all of the Mn1–Mn3 pairs at 2.72 Å and none of the Mn1–Mn2 pairs at 4.32 Å", "energy_meV_per_magnetic_atom": -0.4}, {"order": "parallel spins", "energy_meV_per_magnetic_atom": 0}, {"order": "spins opposed in all of the Mn1–Mn1 pairs at 2.65 Å, half of the Mn1–Mn3 pairs at 2.72 Å and half of the Mn1–Mn2 pairs at 4.32 Å", "energy_meV_per_magnetic_atom": 27}]}, "measured": ["Measured on ZrMnP (Pnma): net moment 0.633 μB/atom (at 50 K, by magnetometry, on a single crystal).", "Measured on ZrMnP (orthorhombic TiNiSi-type, Pnma): saturation moment per atom 0.6 μB (2 K, magnetometry).", "Measured on ZrMnP (orthorhombic TiNiSi-type, Pnma): saturation moment per atom 0.6333 μB (single crystal, 50 K, magnetometry)."], "structure": {"cell": {"a": 6.545, "b": 3.637, "c": 11.346, "beta": 89.88}, "sites": [["Zr", "2e", 0.033, 0.25, 0.2842], ["Zr", "2e", 0.5326, 0.25, 0.3816], ["Zr", "2e", 0.6497, 0.25, 0.0842], ["Mn", "2e", 0.0043, 0.25, 0.9152], ["Mn", "2e", 0.1367, 0.25, 0.5403], ["Mn", "2e", 0.6411, 0.25, 0.7988], ["P", "2e", 0.2355, 0.25, 0.0791], ["P", "2e", 0.263, 0.25, 0.7491], ["P", "2e", 0.7653, 0.25, 0.585]], "relaxed_in": "r²SCAN", "starting_structure": "a calculated one from the Alexandria database"}, "ground_state": {"method": "r²SCAN", "program": "dft", "energy_above_hull_meV_per_atom": 13}, "notes_on_the_results": {"notes": ["By their coarse meshes of k-points, the list's energies can be several meV off.", "The polarisation is averaged over about 0.1 eV, and is negative since it favours the minority spin.", "The crystal lies 13 meV per atom above another structure of this formula, one from the Materials Project in space group Pnma.", "Spins are parallel out to 3.64 Å, and opposed in all of the Mn1–Mn2 pairs at 4.34 Å and in all of the Mn2–Mn3 pairs at 4.37 Å.", "This is the lowest state found from 52 collinear starts. The list's distances and energies, per Mn, are from rougher runs with fewer k-points, on the structure relaxed from parallel spins. With the two compared states relaxed and with the full k-points, this state lies 25 meV per Mn below parallel spins. The list leaves out further states, from +0.8 up."]}}